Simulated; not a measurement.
{"formula": "Li2Mg3Au2Cd", "space_group": "P-4m2", "property": "orbital make-up of the electronic states", "method": {"name": "r²SCAN, with Löwdin's projections of the states", "program": "our DFT code", "known_error": "In our tests on 61 crystals, our DFT code and VASP agreed within 0.05 eV on a centre and 1 point on a share nine times in ten, but another choice of orbitals often changes a share by 10 to 60% of itself, and typically moves a centre by 0.1 eV, or by 0.3 for an early metal's d and 0.7 for a metal's p."}, "notes": ["Our DFT code projects the states on free atoms' orbitals, made orthogonal by Löwdin's method, and our own script averages over energy, so counts and shares are approximate.", "A shell's centre is the mean energy of the middle 80% of its filled states, over all its element's atoms, and its marks are the means around their 10% and 90% points. Its count includes its share of the bonds, so a formally empty shell has one too.", "In our tests against measurement (in arXiv:1505.05245 and arXiv:2007.11150), r²SCAN put the d states of Zn and Cd 1.6 to 3.2 eV too high.", "Energies are from the Fermi level, and states are counted down to −12 eV, or −17 for Cd 4d. A shell may have gaps between its marks, so its centre is a mean and needn't be a level. Weight in a distant band can pull a mark far out, and the centre too.", "Densities of states are of both spins, and are converged to about 5%, except beside narrow peaks and in dips. Those at the Fermi level are averaged over about 0.1 eV, so beside a steep edge they take in its tail.", "These states are calculated without spin–orbit coupling, which would split Au 5d."], "caution": "Some of these results are doubtful; see the notes after them.", "values": {"filled_shells": {"Au 5d": {"electrons_per_atom": 9.8, "centre_eV": -5.0, "lower_mark_eV": -5.5, "upper_mark_eV": -4.5}, "Cd 4d": {"electrons_per_atom": 10.0, "centre_eV": -9.16, "lower_mark_eV": -9.2, "upper_mark_eV": -9.0}}, "states_at_the_fermi_level_per_eV_per_atom": 0.3, "mean_states_per_eV_per_atom_in_ranges_from_the_fermi_level": {"−1.5 to 0 eV": 0.31, "−0.3 to 0 eV": 0.3, "0 to 0.3 eV": 0.29, "0 to 1.5 eV": 0.24}, "shares_at_the_fermi_level_percent": {"Au 5d": 3, "the rest": 96}, "states_at_the_fermi_level_per_eV_per_atom_of_its_element": {"Au 5d": 0.041, "Cd 4d": 0.005}}, "structure": {"cell": {"a": 4.621, "c": 6.55}, "sites": [["Li", "2g", 0, 0.5, 0.2551], ["Mg", "1a", 0, 0, 0], ["Mg", "1b", 0.5, 0.5, 0], ["Mg", "1c", 0.5, 0.5, 0.5], ["Au", "2g", 0, 0.5, 0.7597], ["Cd", "1d", 0, 0, 0.5]], "relaxed_in": "r²SCAN", "starting_structure": "a calculated one from the Open Quantum Materials Database"}, "ground_state": {"method": "r²SCAN", "program": "our DFT code", "energy_above_hull_meV_per_atom": 0, "magnetic_order": "none"}, "notes_on_the_results": {"notes": ["Within 1.5 eV of the Fermi level the density of states, per eV and atom and averaged over about 0.1 eV, is highest (0.37) at −0.95 eV. It stays above half of that from −2.43 to +1.33 eV, which reaches beyond those 1.5 eV. Within 1.5 eV of the Fermi level it is lowest (0.16) at the upper end of that range.", "The rest of the states lies in shells that aren't named, such as most elements' outer s, or in no orbital, as between the atoms. At the Fermi level it is so large that the named shells are a poor description. Most metals' empty p shells aren't projected on, so their neighbours' counts and shares take in part of that weight."]}, "run_times": {"this_property": ["Our DFT code, r²SCAN single point with density of states (8 atoms, 384 k-points, 1,960-point k-mesh for the density of states): 19 s on 16 vCPUs (Intel Xeon)."]}}